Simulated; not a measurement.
{"formula": "EuPd3S4", "space_group": "Pm-3n", "property": "Bader charges", "method": {"name": "r²SCAN, with Bader's analysis of the density", "program": "our DFT code", "known_error": "In our tests on over 100 crystals, our DFT code's and VASP's mean charges of an element differed by 0.01 e in the median, and by about 0.3 e at most, in perchlorates, where our DFT code's match a calculation with all the electrons."}, "notes": ["A Bader charge is not an oxidation state: in a salt it's usually smaller, and in an alloy it also counts how the atoms share the space.", "Our own script averages the atoms' charges, and gives any maximum of the density on a bond between two like atoms of a non-metal or metalloid to those atoms.", "Electrons between the atoms, as in an electride, count as an atom's unless the density has a maximum there.", "The remaining notes are on the crystal's structure and ground state.", "r²SCAN puts Eu's filled 4f levels too high, which narrows the gap of a compound of divalent Eu or closes it, and its volume can be 5% too small.", "r²SCAN can choose the wrong magnetic order in a metal."], "values": {"mean_charges_e": {"Eu": 1.67, "Pd": 0.34, "S": -0.67}, "mean_basin_volumes_Å3": {"Eu": 17.0, "Pd": 18.3, "S": 19.8}}, "structure": {"cell": {"a": 6.708}, "sites": [["Eu", "2a", 0, 0, 0], ["Pd", "6c", 0.25, 0, 0.5], ["S", "8e", 0.25, 0.25, 0.25]], "relaxed_in": "r²SCAN", "starting_structure": "a calculated one from the Materials Project"}, "ground_state": {"method": "r²SCAN", "program": "our DFT code", "energy_above_hull_meV_per_atom": 0, "magnetic_order": "ferromagnetic"}, "run_times": {"this_property": ["Our DFT code, r²SCAN single point with Bader charges (16 atoms, 432 k-points, spin-polarised): 46 s on 16 vCPUs (AMD EPYC)."]}}